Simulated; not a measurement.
{"material": "amorphous B₆₂Ge₂₀Ti₁₈ oxide", "family": "silicate glasses and oxynitrides", "design": {"base": "B", "second": "Ge", "second_percent": 20, "third": "Ti", "third_percent": 18, "fourth": null, "fourth_percent": 0, "nitrogen": 0}, "nominal_atomic_percent": {"B": 23.05, "Ge": 7.43, "O": 62.83, "Ti": 6.69}, "method": "One cell of this glass, which learned potentials quenched from the melt and DFT then relaxed. One cell's values scatter about the glass's. Springs kept the hot anions from pairing. So fast a quench leaves more disorder than a real glass has, and the composition may really crystallise or unmix. VASP then calculated the cells in r²SCAN+rVV10 at one k-point, without spin. A cell counts as relaxed if no force is over 0.15 eV/Å. A learned potential proposes how the ions follow a strain or a field, and directions in which it slides are pinned. That can leave one cell's modulus a fifth too high. The moduli are Voigt's averages, an upper bound. Neighbours are counted within 1.32 times the cation's usual distance to its three nearest anions, and their means are over the cations. The mean bond length averages each kind of bond's median. The formation energy is from the elements' crystals and molecules, whose runs had their own cutoff and k-meshes, with no correction. The electrons' responses are plain r²SCAN's. The spectrum is of independent electrons on a finer mesh, with the empty bands raised by HSE06's shift. Tauc's line is fitted where α is 30,000 to 200,000 per cm, and no gap is given where it ends well below the cells' lowest transitions. The index is at 633 nm, from ε∞ in a finite field, with that spectrum's dispersion.", "check_against_measurements": {"summary": "Against measurements on dense films and bulk glasses of oxides and oxynitrides, this method's mean error, and its root-mean-square error in a change, were: density 1% low and 5% (45 cases); Young's modulus 18% low and 21% (29 cases); index 1% high and 3% (34 cases); dielectric constant κ 3% low and 37% (76 cases); Tauc gap 13% low and 23% (31 cases, and 1 with no value). Over amorphous materials of all sorts, they were 1% high and 2% for 50 bond lengths, and 1% high and 13% for 53 coordination numbers. No formation energy or thermal conductivity was compared.", "properties": {"density": {"bar": "met", "least_change_taken_as_resolved": "12%"}, "Young's modulus": {"bar": "missed, with an error in a change of 21% (23% among films), against a bar of 11% and 64% for predicting no change", "least_change_taken_as_resolved": "26%"}, "refractive index": {"bar": "missed, with an error in a change of 4.1% among films, against a bar of 3.5% and 19% for predicting no change", "least_change_taken_as_resolved": "7%"}, "dielectric constant κ": {"bar": "missed, with an error in a change of 37% (45% among films), against a bar of 15% and 90% for predicting no change", "least_change_taken_as_resolved": "57%"}, "Tauc gap": {"bar": "missed, with an error in a change of 23%, against a bar of 9% and 39% for predicting no change", "least_change_taken_as_resolved": "26%"}, "mean bond length": {"bar": "missed, with an error in a change of 2.7% among films, against a bar of 2% and 22% for predicting no change", "least_change_taken_as_resolved": "4%"}, "mean coordination number": {"bar": "missed, with an error in a change of 13% (15% among films), against a bar of 10% and 69% for predicting no change", "least_change_taken_as_resolved": "17%"}}}, "atoms_in_the_cell": {"B": 22, "Ge": 7, "O": 61, "Ti": 7}, "density_g_per_cm3": 2.499, "youngs_modulus_gpa": 25.631, "mean_coordination": 3.556, "mean_bond_length_angstrom": 1.568, "formation_energy_ev_per_atom": -2.498, "static_dielectric_constant": 5.129, "refractive_index": 1.632, "tauc_gap_ev": 4.999, "bulk_modulus_gpa": 19.803, "shear_modulus_gpa": 9.979, "electronic_dielectric_constant": 2.6, "hse06_gap_between_levels_at_gamma_ev": 5.274, "failures": [], "structure_from_the_learned_potential": {"cubic_cell_side_angstrom": 11.065, "positions_angstrom": {"B": [[9.322, 11.054, 6.947], [2.945, 0.459, 2.612], [5.972, 5.685, 1.174], [3.433, 7.02, 9.615], [3.094, 6.417, 5.767], [10.846, 8.134, 3.798], [5.099, 2.714, 8.225], [1.158, 1.221, 8.638], [1.52, 2.06, 3.772], [0.558, 6.302, 2.415], [7.371, 7.171, 6.144], [1.463, 10.331, 10.418], [6.352, 9.739, 9.983], [5.498, 2.297, 10.536], [7.31, 8.82, 4.275], [8.088, 0.064, 4.864], [3.312, 10.04, 5.193], [6.638, 3.406, 1.38], [3.734, 8.039, 3.927], [10.406, 8.996, 7.745], [4.079, 9.303, 8.714], [8.231, 0.367, 9.286]], "Ge": [[10.702, 4.048, 3.761], [3.569, 0.589, 7.271], [7.122, 7.175, 8.804], [9.994, 5.599, 9.454], [0.941, 10.512, 4.056], [4.534, 5.397, 7.93], [8.007, 2.526, 3.74]], "O": [[10.265, 5.436, 7.706], [10.137, 9.972, 6.815], [9.855, 4.048, 10.209], [4.131, 0.236, 2.003], [0.586, 9.451, 10.969], [1.759, 5.907, 1.93], [4.555, 3.713, 7.478], [1.893, 6.025, 6.29], [3.803, 0.202, 5.58], [8.54, 6.578, 9.603], [2.139, 1.478, 7.704], [8.525, 1.316, 10.226], [0.638, 1.153, 4.342], [0.15, 7.95, 7.397], [6.424, 6.953, 1.228], [10.611, 7.32, 4.859], [6.022, 5.834, 8.717], [8.872, 0.636, 5.834], [8.919, 8.589, 0.723], [6.823, 3.225, 2.712], [3.336, 10.007, 7.841], [10.635, 5.409, 2.689], [9.825, 9.036, 8.974], [4.166, 9.138, 4.636], [2.017, 10.509, 2.664], [9.616, 2.851, 3.13], [8.588, 3.325, 7.908], [0.187, 2.155, 8.747], [4.43, 1.448, 10.539], [9.047, 0.565, 8.159], [5.001, 1.42, 7.786], [7.662, 9.858, 5.083], [3.894, 7.951, 8.72], [7.192, 8.958, 2.932], [7.175, 7.581, 4.859], [5.756, 3.005, 9.4], [2.679, 1.691, 3.147], [4.284, 6.212, 6.399], [3.87, 8.006, 2.58], [11.037, 6.682, 10.341], [1.068, 0.078, 9.388], [3.325, 5.727, 9.167], [10.617, 9.504, 3.873], [7.179, 7.993, 7.24], [0.323, 7.649, 2.634], [10.354, 4.649, 5.388], [1.25, 3.392, 3.803], [7.71, 0.804, 3.789], [7.894, 3.349, 5.262], [3.166, 7.368, 10.891], [4.638, 5.416, 1.413], [6.682, 8.337, 10.033], [6.804, 4.661, 0.858], [4.978, 9.963, 9.507], [7.785, 5.895, 6.394], [6.205, 10.088, 0.381], [6.234, 2.37, 0.611], [1.956, 9.759, 5.283], [3.105, 6.983, 4.523], [7.265, 10.52, 9.247], [2.737, 10.366, 10.89]], "Ti": [[10.272, 8.349, 10.595], [8.768, 4.37, 6.449], [3.329, 6.659, 1.476], [4.393, 10.898, 0.268], [9.534, 2.532, 9.229], [0.141, 6.461, 6.367], [7.174, 8.585, 1.166]]}}, "structure_relaxed_by_dft": {"cubic_cell_side_angstrom": 11.098, "positions_angstrom": {"B": [[9.359, 11.087, 6.96], [2.947, 0.454, 2.622], [5.984, 5.713, 1.161], [3.445, 7.056, 9.654], [3.113, 6.436, 5.779], [10.88, 8.151, 3.802], [5.1, 2.715, 8.258], [1.138, 1.221, 8.657], [1.521, 2.058, 3.796], [0.545, 6.31, 2.417], [7.399, 7.201, 6.164], [1.476, 10.375, 10.452], [6.37, 9.754, 10.013], [5.539, 2.296, 10.568], [7.332, 8.852, 4.291], [8.111, 0.072, 4.878], [3.324, 10.055, 5.21], [6.673, 3.433, 1.372], [3.756, 8.057, 3.926], [10.454, 9.023, 7.779], [4.101, 9.338, 8.741], [8.261, 0.368, 9.308]], "Ge": [[10.731, 4.053, 3.786], [3.56, 0.583, 7.289], [7.134, 7.19, 8.829], [10.018, 5.632, 9.472], [0.946, 10.536, 4.084], [4.54, 5.416, 7.962], [8.023, 2.544, 3.756]], "O": [[10.308, 5.447, 7.728], [10.184, 10.004, 6.849], [9.883, 4.078, 10.235], [4.136, 0.232, 2.005], [0.6, 9.491, 11.016], [1.76, 5.936, 1.947], [4.543, 3.724, 7.529], [1.9, 6.052, 6.297], [3.802, 0.19, 5.602], [8.559, 6.594, 9.617], [2.113, 1.452, 7.708], [8.565, 1.33, 10.24], [0.649, 1.145, 4.381], [0.156, 7.972, 7.424], [6.442, 6.985, 1.23], [10.68, 7.328, 4.868], [6.041, 5.84, 8.735], [8.931, 0.627, 5.828], [8.934, 8.614, 0.716], [6.877, 3.279, 2.709], [3.338, 10.036, 7.874], [10.663, 5.405, 2.701], [9.883, 9.059, 9.018], [4.179, 9.158, 4.646], [2.024, 10.53, 2.686], [9.645, 2.848, 3.156], [8.621, 3.344, 7.924], [0.162, 2.158, 8.756], [4.473, 1.437, 10.577], [9.045, 0.56, 8.161], [4.986, 1.423, 7.814], [7.68, 9.897, 5.095], [3.923, 7.984, 8.76], [7.217, 8.986, 2.943], [7.2, 7.612, 4.876], [5.794, 2.991, 9.42], [2.672, 1.692, 3.149], [4.297, 6.237, 6.43], [3.893, 8.025, 2.575], [11.061, 6.723, 10.365], [1.056, 0.1, 9.445], [3.339, 5.759, 9.207], [10.654, 9.525, 3.882], [7.184, 8.015, 7.264], [0.278, 7.659, 2.617], [10.383, 4.663, 5.412], [1.243, 3.392, 3.838], [7.705, 0.826, 3.817], [7.913, 3.371, 5.281], [3.152, 7.412, 10.925], [4.645, 5.447, 1.394], [6.686, 8.347, 10.06], [6.816, 4.69, 0.842], [5.012, 10.008, 9.514], [7.841, 5.93, 6.416], [6.204, 10.093, 0.39], [6.269, 2.386, 0.615], [1.964, 9.77, 5.298], [3.137, 6.996, 4.531], [7.316, 10.531, 9.314], [2.761, 10.402, 10.9]], "Ti": [[10.324, 8.393, 10.652], [8.8, 4.392, 6.465], [3.33, 6.684, 1.469], [4.415, 10.927, 0.279], [9.559, 2.564, 9.26], [0.154, 6.484, 6.391], [7.198, 8.611, 1.184]]}}, "run_times": ["melt and quench on the learned potential PET-MAD-S 1.6 (with VASP's single points, to correct its pressure), 6 runs (97 to 102 atoms): 6,825 to 7,503 s each on 4 vCPUs (AMD EPYC).", "r²SCAN+rVV10 relaxation in VASP, 6 runs (97 to 102 atoms): 687 to 2,793 s each on 16 vCPUs (AMD EPYC, Intel Xeon).", "r²SCAN response to a field in VASP, 4 runs (97 to 102 atoms): 1,069 to 2,284 s each on 16 vCPUs (AMD EPYC, Intel Xeon).", "r²SCAN response to a field in VASP (again, by damped steps, as the Born charges had missed their sum rule), 2 runs (97 to 102 atoms): 1,536 to 2,725 s each on 16 vCPUs (AMD EPYC, Intel Xeon).", "r²SCAN+rVV10 force constants in VASP, 4 runs (97 to 102 atoms): 619 to 2,112 s each on 16 vCPUs (AMD EPYC).", "r²SCAN+rVV10 elastic constants in VASP, 6 runs (97 to 102 atoms): 1,884 to 2,644 s each on 16 vCPUs (AMD EPYC, Intel Xeon).", "HSE06 levels in VASP, 4 runs (97 to 102 atoms): 136 to 232 s each on 16 vCPUs (AMD EPYC).", "r²SCAN optical spectrum in VASP, 4 runs (97 to 102 atoms): 328 to 817 s each on 16 vCPUs (AMD EPYC)."]}